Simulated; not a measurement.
{"fragment": "TiCpCl3", "formula": "TiC5H5Cl3", "abbreviations": {"Cp": "cyclopentadienyl, C5H5"}, "face": "TiN(100)", "about": "Part of a network of reactions for the thermal atomic layer deposition of TiN on itself. The slab was cut from the crystal at rev-vdW-DF2's lattice (a = 4.230 Å), and is 6.4 Å thick, with its lowest 50% of atoms held and N and Ti outermost. In rev-vdW-DF2 it had the lowest surface energy of 6 endings with the film's own formula, of 6 low-index faces that aren't polar, each in its smallest cell. In rev-vdW-DF2's tests of this slab with Cl, CO and an adatom, a finer k-mesh than the energies' moved an energy of adsorption by up to 0.03 eV (1.4%), a wider cell (where the site was the same) by 0.010 eV (0.5%), and more held layers by 0.12 eV (6.2%), where the percentages are of those energies' mean size. Its low work function can bring the program's warning of density in the vacuum, but 7.5 Å more vacuum moved the energies of NH₃, NH₂ and Br by under 0.001 eV (0.1% of their binding). Vibrations are taken on a rigid slab, so by the reduced mass the stretch of a bond to one of its N, other than H's, can be a quarter or more too low.", "method": "Plane-wave PAW DFT. rev-vdW-DF2 made the structures and vibrations, from starts that learned potentials proposed, and r²SCAN+rVV10, optB88-vdW and RPBE are single points on those structures. optB88-vdW is close kin to rev-vdW-DF2, so their agreement shows little, and RPBE has no dispersion, so it binds large fragments too weakly. A star marks what is adsorbed. Each fragment is alone in its cell on a clean face, where a film that grows is crowded and rough. Energies are electronic, with no zero-point energy unless they say so. The slab is Ti48N48, with its lowest 48 atoms held, in a cell of 1.07 nm² by 25 Å, with a dipole correction. Its k-mesh is 2×2 shifted for structures and 3×3 for energies, which are extrapolated from a Gaussian smearing of 0.2 eV. Each energy had a search for lower electronic states. rev-vdW-DF2's also tested for a magnet, and the other methods have spin only where it found one. Free molecules and solids were relaxed in rev-vdW-DF2 too, in cells and meshes of their own, and each method has one cutoff for them and the slab. Atoms count as bonded within 1.22 times the sum of their covalent radii plus 0.1 Å, and hollows of different stacking aren't told apart. Wavenumbers are with the slab held still, so by the reduced mass the stretch of a bond to one of its atoms is too low, by up to about half where that atom is much the lighter.", "search": "The learned potential PET-MAD relaxed 112 starts, which were made by bringing the free molecule down onto the face, so a form that lies behind a barrier isn't among them. It then tried 96 changes to the lowest. Another learned potential relaxed 144 more starts. DFT relaxed 2 of the proposed structures. Its metal stayed off the slab. ", "known_errors": ["Against 9 binding energies of H, O and small molecules on Ru, Rh and Ir, derived from measurements, the mean absolute error was 0.33 eV (29% of the mean size) in rev-vdW-DF2, 0.49 (43%) in r²SCAN+rVV10, 0.33 (29%) in optB88-vdW and 0.29 (25%) in RPBE. In rev-vdW-DF2, all of them were too strong. RPBE's error is mostly that of NH₃ and two alkanes, which it binds too weakly or not at all. In rev-vdW-DF2, 7 differences between them of over 0.2 eV (0.61 on average) were 25% off, and 100% had the right sign. So rev-vdW-DF2 missed our pass mark (0.2 eV and 25%, with differences under 50% off and 85% right in sign). Trends between faces are barely tested. No measured case had a halogen, a precursor or a large ligand, or was on Mo or a compound.", "In all 26 whole reactions that were checked against tabulated enthalpies (of metal halides, carbonyls and RuO₄), all four methods put the way from the gaseous precursor to the film too far uphill, by a mean 1.6 to 1.9 eV a molecule (47% to 57% of the mean size). Their spread doesn't show this error, and how it's shared among the steps is unknown.", "A random 75 early fragments were searched again, about three times as hard and from another seed. In rev-vdW-DF2 that found a state over 0.1 eV lower (3% of a mean formation energy) in 6 of them, by at most 0.8 eV. The larger ones among them had had about 50 to 65 starts on PET-MAD, where later ones have 112."], "adsorption_energy_eV": {"reaction": "TiCpCl3(g) → TiCpCl3*", "rev-vdW-DF2": -1.91, "r²SCAN+rVV10": -2.55, "optB88-vdW": -2.16, "RPBE": -0.79, "range": "1.76 eV, 95% of their mean size (0.64 eV without RPBE)", "signs": "agree"}, "formation_energy_eV": {"reaction": "Ti(solid) + 5 CH4(g) + 3 HCl(g) → TiCpCl3* + 9 H2(g)", "rev-vdW-DF2": -0.77, "r²SCAN+rVV10": -0.98, "optB88-vdW": -1.26, "RPBE": 1.3, "range": "2.56 eV, 238% of their mean size (0.49 eV without RPBE)", "signs": "differ, but only by RPBE's"}, "desorption": {"about": "Whole, by detailed balance with an ideal gas, assuming that every collision sticks with no barrier, on 15 sites a nm². It may react sooner. The adsorbate's atoms vibrate harmonically on a rigid slab, with imaginary modes and those under 50 cm⁻¹ raised to that, which understates the entropy of what is loosely bound.", "°C": [200, 300, 400], "rev-vdW-DF2_zero_point_change_on_adsorbing_eV": -0.01, "free_energy_of_adsorption_at_10_Pa_eV": {"rev-vdW-DF2": [-0.6, -0.33, -0.07], "r²SCAN+rVV10": [-1.24, -0.97, -0.72], "optB88-vdW": [-0.85, -0.58, -0.32], "RPBE": [0.52, 0.79, 1.05]}, "log10_rate_constant_per_s": {"rev-vdW-DF2": [-2.6, 0.8, 3.1], "r²SCAN+rVV10": [-9.5, -4.9, -1.7], "optB88-vdW": [-5.3, -1.4, 1.2], "RPBE": [9.3, 10.6, 11.5], "range": [18.8, 15.5, 13.2], "range_without_RPBE": [6.9, 5.7, 4.8]}}, "in_rev-vdW-DF2": {"bonded": "Cl to 1 Ti (×3)", "bonds_to_the_slab_Å": {"Cl12–Ti(s)": [2.6], "Cl13–Ti(s)": [2.65], "Cl14–Ti(s)": [2.63]}, "own_bonds_Å": {"Ti1–C2": 2.32, "Ti1–C4": 2.29, "C2–C4": 1.43, "Ti1–C6": 2.33, "C4–C6": 1.42, "Ti1–C8": 2.38, "C6–C8": 1.42, "Ti1–C10": 2.38, "C2–C10": 1.42, "C8–C10": 1.41, "Ti1–Cl12": 2.37, "Ti1–Cl13": 2.37, "Ti1–Cl14": 2.39}, "bader_charge_e": -0.85, "bader_charges_e": {"Ti1": 1.65, "C2": -0.15, "C4": -0.15, "C6": -0.16, "C8": -0.12, "C10": -0.12, "Cl12": -0.69, "Cl13": -0.69, "Cl14": -0.7}, "work_function_eV": {"clean": 3.17, "with_it": 3.45}, "d_band_centre_of_the_bonded_atoms_when_clean_eV": 0.79, "moment_of_the_cell_μB": 1.13, "largest_move_of_a_slab_atom_Å": 0.1, "wavenumbers_cm-1": "37 42 44 60 63 75 84 100 107 166 171 182 245 254 270 327 343 377 592 594 777 780 804 820 828 868 895 1001 1006 1051 1056 1120 1250 1351 1361 1419 1428 3132 3136 3148 3152 3161", "structure_Å": "Ti1 0.00 0.00 3.60; C2 -0.96 0.72 5.58; H3 -1.75 1.48 5.53; C4 0.44 0.97 5.63; H5 0.92 1.95 5.64; C6 1.11 -0.29 5.62; H7 2.18 -0.45 5.62; C8 0.11 -1.31 5.59; H9 0.30 -2.37 5.52; C10 -1.15 -0.69 5.56; H11 -2.11 -1.19 5.47; Cl12 -2.06 -0.45 2.50; Cl13 0.41 2.09 2.57; Cl14 1.19 -1.80 2.56; Ti(s) -1.57 -0.34 -0.06; Ti(s) 0.11 2.15 -0.06; Ti(s) 0.94 -1.98 -0.05"}, "run_times": ["a search for a fragment's poses with the learned potential PET-MAD (110 atoms): 562 s on 16 vCPUs (AMD EPYC).", "relaxations with a learned potential, and not DFT (110 atoms): 27 s on one shared H100.", "rev-vdW-DF2 relaxation of a slab, 4 runs (96 to 110 atoms): 72 to 999 s each on 16 vCPUs (AMD EPYC, Intel Xeon).", "rev-vdW-DF2 single point on a slab, with a search for lower electronic states, 2 runs (96 atoms): 53 to 339 s each on 16 vCPUs (AMD EPYC, Intel Xeon).", "r²SCAN+rVV10 single point on a slab, with a search for lower electronic states (96 atoms): 141 s on 16 vCPUs (AMD EPYC).", "optB88-vdW single point on a slab, with a search for lower electronic states (96 atoms): 53 s on 16 vCPUs (AMD EPYC).", "RPBE single point on a slab, with a search for lower electronic states (96 atoms): 125 s on 16 vCPUs (Intel Xeon).", "rev-vdW-DF2 single point on a slab, with a search for lower electronic states (110 atoms): 343 s on 32 vCPUs (Intel Xeon).", "rev-vdW-DF2 force constants of an adsorbate by finite differences in the DFT code, 3 runs (110 atoms): 1,070 to 5,790 s each on 16 vCPUs (AMD EPYC, Intel Xeon).", "r²SCAN+rVV10 single point on a slab, with a search for lower electronic states (110 atoms): 284 s on 32 vCPUs (AMD EPYC).", "optB88-vdW single point on a slab, with a search for lower electronic states (110 atoms): 162 s on 32 vCPUs (AMD EPYC).", "RPBE single point on a slab, with a search for lower electronic states (110 atoms): 230 s on 32 vCPUs (AMD EPYC)."]}